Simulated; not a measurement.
{"formula": "Mn6CN", "space_group": "R-3", "property": "a calculation that gave no result", "of": {"calculation": "magnetocrystalline anisotropy", "settings": {"functional": "r2SCAN", "self-consistent": false}}, "method": {"name": "magnetocrystalline anisotropy, for the crystal as relaxed in r²SCAN", "program": "dft"}, "notes": ["The remaining notes are on the crystal's structure and ground state.", "r²SCAN can give a metal moments that are too large, or that the real one lacks, and can choose the wrong order.", "r²SCAN's large moments on Mn made several metals' volumes over 5% too large in our tests."], "caution": "The crystal's structure or ground state is in some doubt; see the notes after the results.", "structure": {"cell": {"a": 4.918, "c": 13.626}, "sites": [["Mn", "18f", 0.0015, 0.3315, 0.2501], ["C", "3a", 0, 0, 0], ["N", "3b", 0, 0, 0.5]], "relaxed_in": "r²SCAN", "starting_structure": "a calculated one from the Alexandria database"}, "ground_state": {"method": "r²SCAN", "program": "dft", "energy_above_hull_meV_per_atom": 57, "magnetic_order": "antiferromagnetic"}, "notes_on_the_results": {"notes": ["The anisotropy is not settled, since the spins' response to spin–orbit coupling comes out unstable. An unstable response may be the method's fault, or the calculated collinear order may be no minimum.", "The remaining notes are on the crystal's structure and ground state.", "In its magnetic order, a distortion strains the crystal by up to 1.7% and shifts atoms by up to 0.06 Å, which is averaged out in the structure that is given."]}, "run_times": {"this_calculation": ["r²SCAN single point with force-theorem magnetic anisotropy, stopped by an error, 3 runs (16 atoms, 200 k-points, spin-polarised): 87 s to 2.7 min each on 16 vCPUs (AMD EPYC), summing to 5.8 min."]}}